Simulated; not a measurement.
{"formula": "Cr8Rh", "space_group": "I4/mmm", "property": "magnetic moments under pressure", "method": {"name": "r²SCAN, from cells of slightly less and more volume with the shape and atoms relaxed, at 0 K", "program": "dft", "known_error": "In our tests of r²SCAN on three strongly magnetic metals, the net moment's fall with pressure was within 12% of the measured one in two of them, but three times too small in YFe₂, and in 29 crystals whose d ln m/d ln V was 1 or more, another meta-GGA found no magnetic order in half, and typically differed by a factor of two in the rest."}, "notes": ["r²SCAN can give V, Cr or Mn moments that are too large, or that the real metal lacks, and may then make it far too soft. In one test, on ten metals in which a third or more of the atoms were of those elements and had at least 1 μB, three bulk moduli were 24 to 43% below the measured ones, and the rest within 18%.", "The remaining notes are on the crystal's structure and ground state.", "r²SCAN puts the magnetic metals Cr, Fe and Co too low in energy beside many of their compounds, so one that has been made can seem unstable, most of all where that element is among its competing phases.", "r²SCAN can give a metal moments that are too large, or that the real one lacks, and can choose the wrong order.", "r²SCAN's large moments on Cr made several metals' volumes over 5% too large in our tests."], "caution": "Some of these results are doubtful; see the notes after them.", "structure": {"cell": {"a": 8.921, "c": 2.986}, "sites": [["Cr", "8h", 0.3302, 0.3302, 0], ["Cr", "8i", 0.3324, 0, 0], ["Rh", "2a", 0, 0, 0]], "relaxed_in": "r²SCAN", "starting_structure": "a calculated one from the Alexandria database"}, "values": {"log_moment_slope_with_log_volume": 1.51, "hydrostatic_bulk_modulus_GPa": 121}, "ground_state": {"method": "r²SCAN", "program": "dft", "energy_above_hull_meV_per_atom": 54, "magnetic_order": "antiferromagnetic"}, "notes_on_the_results": {"notes": ["With 2% less and more volume (steps of 0.02 in ln V), and the shape and atoms relaxed, in the same magnetic order, the pressure changes by +2.54 and −2.31 GPa, which is a bulk modulus of 121 GPa. Each 1% of volume changes a by 0.33% and c by 0.34%.", "The integral of the spin density's size, which is 2.52 μB per atom, changes by −3.08% when squeezed and by +2.96% when stretched, so d ln m/d ln V is 1.51.", "Its elastic constants didn't settle whether the structure is mechanically stable, and these results are for it with its symmetry kept."]}, "run_times": {"this_property": ["r²SCAN relaxation in a fixed cell, 5 runs (18 atoms, 352 k-points, spin-polarised): from 23 s (1 step) to 69 s (3 steps) on 16 vCPUs (Intel Xeon), summing to 3.6 min."]}}